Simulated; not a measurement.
{"formula": "MnGe(SO4)3", "space_group": "R3c", "property": "infrared spectrum", "method": {"name": "r²SCAN+U (U = 1.7 eV on Mn), from the harmonic vibrations at Γ and the Born charges, with those charges from Berry phases, and with the electronic permittivity in HSE06", "program": "dft", "known_error": "In our tests of r²SCAN on 200 measured infrared and Raman lines of 41 crystals, half of the frequencies were within 1.6% and nine in ten within 7%, soft ones worst, but no intensity was compared with a measurement; none of those tests was on a magnet."}, "notes": ["In our tests HSE06's electronic permittivity was 5% below the measured one in MnO, and 7 to 25% below PBEsol+U's in four oxides.", "By symmetry, the optical modes are 16A1 + 33E, seen in both Raman and infrared spectra; and 17A2, seen in neither.", "Only a few kinds of bond are examined in naming a mode's motion, so it may also stretch others.", "The lines are at their harmonic, transverse frequencies. Stability away from Γ wasn't calculated. Intensities are areas, averaged over directions and for a mole of the formula as it's written. A relative one has the largest as 100, and is null where symmetry forbids the line. Brackets give the direction of the field that is absorbed. Only the main shares of the kinetic energy are given.", "The remaining notes are on the crystal's structure and ground state.", "In our tests on oxides of divalent Mn or Ni, the gap in r²SCAN with a U was mostly too narrow, by up to 1.8 eV.", "r²SCAN+U can choose the wrong magnetic order, or give one to a crystal that really has none."], "values": {"infrared_active_lines": 49, "strongest_line_cm-1": 935, "its_intensity_km_per_mol": 2068, "total_intensity_km_per_mol": 13134, "highest_polar_longitudinal_frequency_cm-1": 1324, "lines": [{"frequency_cm-1": 74, "symmetry": "E (⊥ c)", "relative_intensity": 0, "raman_active": true, "kinetic_energy": "O 82%, S 17%", "motion": "shifts SO₄ groups"}, {"frequency_cm-1": 90, "symmetry": "A1 (∥ c)", "relative_intensity": 0, "raman_active": true, "kinetic_energy": "O 62%, S 25%", "motion": "shifts SO₄ groups"}, {"frequency_cm-1": 97, "symmetry": "E (⊥ c)", "relative_intensity": 0, "raman_active": true, "kinetic_energy": "O 73%, Mn 25%", "motion": "turns SO₄ groups"}, {"frequency_cm-1": 111, "symmetry": "A2", "relative_intensity": null, "raman_active": false, "kinetic_energy": "O 70%, Mn 25%", "motion": "turns SO₄ groups"}, {"frequency_cm-1": 122, "symmetry": "E (⊥ c)", "relative_intensity": 0, "raman_active": true, "kinetic_energy": "O 65%"}, {"frequency_cm-1": 138, "symmetry": "A1 (∥ c)", "relative_intensity": 0, "raman_active": true, "kinetic_energy": "O 52%, Mn 24%, Ge 21%"}, {"frequency_cm-1": 139, "symmetry": "E (⊥ c)", "relative_intensity": 2, "raman_active": true, "kinetic_energy": "O 72%"}, {"frequency_cm-1": 145, "symmetry": "A2", "relative_intensity": null, "raman_active": false, "kinetic_energy": "O 57%, Mn 20%, S 20%"}, {"frequency_cm-1": 150, "symmetry": "E (⊥ c)", "relative_intensity": 0, "raman_active": true, "kinetic_energy": "O 65%"}, {"frequency_cm-1": 157, "symmetry": "E (⊥ c)", "relative_intensity": 0, "raman_active": true, "kinetic_energy": "O 66%, Mn 19%"}, {"frequency_cm-1": 175, "symmetry": "E (⊥ c)", "relative_intensity": 3, "raman_active": true, "kinetic_energy": "O 82%", "motion": "turns SO₄ groups"}, {"frequency_cm-1": 181, "symmetry": "E (⊥ c)", "relative_intensity": 3, "raman_active": true, "kinetic_energy": "O 73%, S 16%"}, {"frequency_cm-1": 191, "symmetry": "A2", "relative_intensity": null, "raman_active": false, "kinetic_energy": "O 82%"}, {"frequency_cm-1": 197, "symmetry": "A1 (∥ c)", "relative_intensity": 0, "raman_active": true, "kinetic_energy": "O 72%, S 22%"}, {"frequency_cm-1": 207, "symmetry": "A2", "relative_intensity": null, "raman_active": false, "kinetic_energy": "O 76%"}, {"frequency_cm-1": 210, "symmetry": "E (⊥ c)", "relative_intensity": 8, "raman_active": true, "kinetic_energy": "O 54%, Mn 20%, S 18%"}, {"frequency_cm-1": 210, "symmetry": "A1 (∥ c)", "relative_intensity": 7, "raman_active": true, "kinetic_energy": "O 72%, Mn 21%", "motion": "turns SO₄ groups"}, {"frequency_cm-1": 216, "symmetry": "E (⊥ c)", "relative_intensity": 6, "raman_active": true, "kinetic_energy": "O 60%, Ge 21%"}, {"frequency_cm-1": 228, "symmetry": "A1 (∥ c)", "relative_intensity": 22, "raman_active": true, "kinetic_energy": "O 66%, Ge 30%"}, {"frequency_cm-1": 229, "symmetry": "A2", "relative_intensity": null, "raman_active": false, "kinetic_energy": "O 58%, Mn 28%"}, {"frequency_cm-1": 242, "symmetry": "E (⊥ c)", "relative_intensity": 11, "raman_active": true, "kinetic_energy": "O 51%, Mn 25%"}, {"frequency_cm-1": 261, "symmetry": "A1 (∥ c)", "relative_intensity": 3, "raman_active": true, "kinetic_energy": "O 71%, Mn 21%"}, {"frequency_cm-1": 263, "symmetry": "E (⊥ c)", "relative_intensity": 18, "raman_active": true, "kinetic_energy": "O 44%, Mn 22%, Ge 20%"}, {"frequency_cm-1": 265, "symmetry": "A2", "relative_intensity": null, "raman_active": false, "kinetic_energy": "O 64%, S 28%", "motion": "shifts SO₄ groups"}, {"frequency_cm-1": 285, "symmetry": "E (⊥ c)", "relative_intensity": 2, "raman_active": true, "kinetic_energy": "Ge 44%, O 38%"}, {"frequency_cm-1": 286, "symmetry": "A2", "relative_intensity": null, "raman_active": false, "kinetic_energy": "Ge 59%, O 22%"}, {"frequency_cm-1": 339, "symmetry": "E (⊥ c)", "relative_intensity": 0, "raman_active": true, "kinetic_energy": "O 91%", "motion": "turns SO₄ groups"}, {"frequency_cm-1": 378, "symmetry": "A2", "relative_intensity": null, "raman_active": false, "kinetic_energy": "O 88%"}, {"frequency_cm-1": 397, "symmetry": "A1 (∥ c)", "relative_intensity": 17, "raman_active": true, "kinetic_energy": "O 75%, Ge 19%", "motion": "stretches Ge–O"}, {"frequency_cm-1": 400, "symmetry": "E (⊥ c)", "relative_intensity": 2, "raman_active": true, "kinetic_energy": "O 99%", "motion": "bends SO₄ groups"}, {"frequency_cm-1": 410, "symmetry": "E (⊥ c)", "relative_intensity": 21, "raman_active": true, "kinetic_energy": "O 73%, Ge 22%", "motion": "stretches Ge–O"}, {"frequency_cm-1": 425, "symmetry": "E (⊥ c)", "relative_intensity": 0, "raman_active": true, "kinetic_energy": "O 99%", "motion": "bends SO₄ groups"}, {"frequency_cm-1": 440, "symmetry": "A2", "relative_intensity": null, "raman_active": false, "kinetic_energy": "O 91%", "motion": "bends SO₄ groups"}, {"frequency_cm-1": 443, "symmetry": "A1 (∥ c)", "relative_intensity": 0, "raman_active": true, "kinetic_energy": "O 100%", "motion": "bends SO₄ groups"}, {"frequency_cm-1": 479, "symmetry": "E (⊥ c)", "relative_intensity": 1, "raman_active": true, "kinetic_energy": "O 98%", "motion": "bends SO₄ groups"}, {"frequency_cm-1": 484, "symmetry": "E (⊥ c)", "relative_intensity": 0, "raman_active": true, "kinetic_energy": "O 95%", "motion": "bends SO₄ groups"}, {"frequency_cm-1": 486, "symmetry": "A1 (∥ c)", "relative_intensity": 0, "raman_active": true, "kinetic_energy": "O 98%", "motion": "bends SO₄ groups"}, {"frequency_cm-1": 496, "symmetry": "A2", "relative_intensity": null, "raman_active": false, "kinetic_energy": "O 97%", "motion": "bends SO₄ groups"}, {"frequency_cm-1": 563, "symmetry": "E (⊥ c)", "relative_intensity": 4, "raman_active": true, "kinetic_energy": "O 74%, S 26%", "motion": "bends SO₄ groups"}, {"frequency_cm-1": 571, "symmetry": "E (⊥ c)", "relative_intensity": 12, "raman_active": true, "kinetic_energy": "O 73%, S 26%", "motion": "bends SO₄ groups"}, {"frequency_cm-1": 573, "symmetry": "A1 (∥ c)", "relative_intensity": 2, "raman_active": true, "kinetic_energy": "O 74%, S 24%", "motion": "bends SO₄ groups"}, {"frequency_cm-1": 583, "symmetry": "A2", "relative_intensity": null, "raman_active": false, "kinetic_energy": "O 77%, S 23%", "motion": "bends SO₄ groups"}, {"frequency_cm-1": 595, "symmetry": "E (⊥ c)", "relative_intensity": 0, "raman_active": true, "kinetic_energy": "O 71%, S 28%", "motion": "bends SO₄ groups"}, {"frequency_cm-1": 608, "symmetry": "A1 (∥ c)", "relative_intensity": 0, "raman_active": true, "kinetic_energy": "O 68%, S 28%", "motion": "bends SO₄ groups"}, {"frequency_cm-1": 611, "symmetry": "E (⊥ c)", "relative_intensity": 1, "raman_active": true, "kinetic_energy": "O 63%, S 33%", "motion": "bends SO₄ groups"}, {"frequency_cm-1": 614, "symmetry": "A2", "relative_intensity": null, "raman_active": false, "kinetic_energy": "O 68%, S 32%", "motion": "bends SO₄ groups"}, {"frequency_cm-1": 655, "symmetry": "A1 (∥ c)", "relative_intensity": 2, "raman_active": true, "kinetic_energy": "O 70%, S 30%", "motion": "bends SO₄ groups"}, {"frequency_cm-1": 666, "symmetry": "E (⊥ c)", "relative_intensity": 3, "raman_active": true, "kinetic_energy": "O 72%, S 26%", "motion": "bends SO₄ groups"}, {"frequency_cm-1": 671, "symmetry": "A2", "relative_intensity": null, "raman_active": false, "kinetic_energy": "O 69%, S 27%", "motion": "bends SO₄ groups"}, {"frequency_cm-1": 673, "symmetry": "E (⊥ c)", "relative_intensity": 10, "raman_active": true, "kinetic_energy": "O 72%, S 25%", "motion": "bends SO₄ groups"}, {"frequency_cm-1": 867, "symmetry": "E (⊥ c)", "relative_intensity": 1, "raman_active": true, "kinetic_energy": "O 58%, S 42%", "motion": "stretches S–O antisymmetrically"}, {"frequency_cm-1": 931, "symmetry": "E (⊥ c)", "relative_intensity": 75, "raman_active": true, "kinetic_energy": "O 70%, S 30%", "motion": "stretches S–O antisymmetrically"}, {"frequency_cm-1": 935, "symmetry": "A1 (∥ c)", "relative_intensity": 100, "raman_active": true, "kinetic_energy": "O 60%, S 39%", "motion": "stretches S–O antisymmetrically"}, {"frequency_cm-1": 992, "symmetry": "A2", "relative_intensity": null, "raman_active": false, "kinetic_energy": "O 89%", "motion": "stretches S–O"}, {"frequency_cm-1": 1009, "symmetry": "E (⊥ c)", "relative_intensity": 79, "raman_active": true, "kinetic_energy": "O 85%", "motion": "stretches S–O"}, {"frequency_cm-1": 1014, "symmetry": "E (⊥ c)", "relative_intensity": 0, "raman_active": true, "kinetic_energy": "O 85%", "motion": "stretches S–O"}, {"frequency_cm-1": 1062, "symmetry": "A1 (∥ c)", "relative_intensity": 9, "raman_active": true, "kinetic_energy": "O 95%", "motion": "stretches S–O"}, {"frequency_cm-1": 1150, "symmetry": "A2", "relative_intensity": null, "raman_active": false, "kinetic_energy": "O 69%, S 31%", "motion": "stretches S–O antisymmetrically"}, {"frequency_cm-1": 1170, "symmetry": "E (⊥ c)", "relative_intensity": 42, "raman_active": true, "kinetic_energy": "O 69%, S 31%", "motion": "stretches S–O antisymmetrically"}, {"frequency_cm-1": 1180, "symmetry": "A2", "relative_intensity": null, "raman_active": false, "kinetic_energy": "O 66%, S 34%", "motion": "stretches S–O antisymmetrically"}, {"frequency_cm-1": 1182, "symmetry": "E (⊥ c)", "relative_intensity": 49, "raman_active": true, "kinetic_energy": "O 69%, S 31%", "motion": "stretches S–O antisymmetrically"}, {"frequency_cm-1": 1247, "symmetry": "A1 (∥ c)", "relative_intensity": 2, "raman_active": true, "kinetic_energy": "O 64%, S 36%", "motion": "stretches S–O antisymmetrically"}, {"frequency_cm-1": 1248, "symmetry": "E (⊥ c)", "relative_intensity": 32, "raman_active": true, "kinetic_energy": "O 56%, S 44%", "motion": "stretches S–O antisymmetrically"}, {"frequency_cm-1": 1273, "symmetry": "A1 (∥ c)", "relative_intensity": 50, "raman_active": true, "kinetic_energy": "O 57%, S 43%", "motion": "stretches S–O antisymmetrically"}, {"frequency_cm-1": 1282, "symmetry": "E (⊥ c)", "relative_intensity": 34, "raman_active": true, "kinetic_energy": "O 57%, S 43%", "motion": "stretches S–O antisymmetrically"}, {"frequency_cm-1": 1354, "symmetry": "A2", "relative_intensity": null, "raman_active": false, "kinetic_energy": "O 57%, S 43%", "motion": "stretches S–O antisymmetrically"}]}, "structure": {"cell": {"a": 8.067, "c": 23.255}, "sites": [["Mn", "6a", 0, 0, 0.0098], ["Ge", "6a", 0, 0, 0.2081], ["S", "18b", 0.0663, 0.3634, 0.2811], ["O", "18b", 0.0547, 0.2596, 0.9682], ["O", "18b", 0.0674, 0.2236, 0.5722], ["O", "18b", 0.1068, 0.2137, 0.2575], ["O", "18b", 0.2281, 0.1023, 0.6646]], "relaxed_in": "r²SCAN+U (U = 1.7 eV on Mn)", "starting_structure": "a guess, made by putting other elements into another crystal's structure, and relaxing or resizing it with learned potentials"}, "ground_state": {"method": "r²SCAN+U", "program": "dft", "energy_above_hull_meV_per_atom": 0, "magnetic_order": "antiferromagnetic"}, "notes_on_the_results": {"notes": ["The Born charges, as means over directions and each element's atoms, are 2.60 for Mn, 4.64 for Ge, 3.92 for S and −1.58 for O. A line's dipole needn't follow from the mean Born charges, since their principal values run from −3.53 to −0.76 for O."]}, "run_times": {"this_property": ["r²SCAN+U finite-difference Γ-point phonons with their ground state (34 atoms, 50 k-points, spin-polarised): 36 min on 16 vCPUs (Intel Xeon).", "r²SCAN+U single point with Berry-phase polarisation, 35 runs (34 atoms, 4×4×4 k-mesh, spin-polarised): 22 to 89 s each on 16 vCPUs, summing to 31 min.", "HSE06 single point (34 atoms, 16 k-points, spin-polarised): 62 s on 16 vCPUs (Intel Xeon).", "HSE06 DFPT permittivity and Born charges with their ground state (34 atoms, 16 k-points, further k-points of its own for the field's response, spin-polarised): 6.6 min on 32 vCPUs (AMD EPYC).", "Together these used 22 vCPU-hours."]}}